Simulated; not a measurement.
{"formula": "Rb2OsI2Br4", "space_group": "Fmmm", "property": "refractive index and optical absorption", "method": {"name": "r²SCAN+rVV10 by independent particles, moved to HSE06's gap, without excitons, local fields, phonons or spin–orbit coupling", "program": "dft", "known_error": "We have no test on magnets, and in our tests on 54 other crystals with direct gaps over 1.2 eV, it missed the refractive index measured below the gap by 3% on average."}, "notes": ["Spin–orbit coupling, which is left out, may change the gap and this spectrum.", "The onsets share the error of HSE06's gap. In our one test on a magnet of a 4d or 5d metal HSE06's gap was about 2 eV wider than the measured one, and in 44 magnetic insulators of 3d metals it missed by 0.7 eV on average.", "The remaining notes are on the crystal's structure and ground state.", "Without a U, the gap in r²SCAN+rVV10 of a compound with moments on an open d shell can be several times too narrow.", "The magnetic orders were compared without spin–orbit coupling, which is strong on Os, and can change which is lowest.", "r²SCAN+rVV10 can choose the wrong magnetic order, or give one to a crystal that really has none."], "caution": "Some of these results are doubtful; see the notes after them.", "structure": {"cell": {"a": 10.156, "b": 10.909, "c": 10.98}, "sites": [["Rb", "8f", 0.25, 0.25, 0.25], ["Os", "4a", 0, 0, 0], ["I", "8h", 0, 0.2476, 0], ["Br", "8g", 0.2426, 0, 0], ["Br", "8i", 0, 0, 0.2296]], "relaxed_in": "r²SCAN+rVV10", "starting_structure": "a calculated one from the Alexandria database"}, "values": {"refractive_index_at_long_wavelengths": 2.16, "electronic_permittivity": 4.66, "refractive_index_at_589_nm": 2.62, "refractive_index_at_589_nm_by_polarisation": {"along a": 2.88, "along b": 2.75, "along c": 2.17}, "birefringence_at_long_wavelengths": 0.198, "birefringence_at_589_nm": 0.715, "abbe_number": null, "onset_of_direct_absorption_at_1_per_μm_eV": 2.23, "onset_above_band_gap_eV": 0.96, "onset_of_direct_absorption_at_10_per_μm_eV": 2.29, "direct_absorption_at_589_nm_per_μm": 0.52, "efficiency_of_an_ideal_solar_cell_0.5_μm_thick_by_direct_absorption_percent": 11.3}, "ground_state": {"method": "r²SCAN+rVV10", "program": "dft", "energy_above_hull_meV_per_atom": 30, "magnetic_order": "antiferromagnetic"}, "notes_on_the_results": {"notes": ["Every transition is moved up by 1.03 eV, which makes the least direct gap 1.36 eV, as in HSE06. The band gap in HSE06 is 1.27 eV, and without phonons nothing is absorbed between the two.", "The transition across r²SCAN+rVV10's least direct gap is forbidden or nearly so: its Kane energy 2|p|²/m is under 0.01 eV. No transition at that point up to 3.0 eV higher has a mean Kane energy of 1 eV.", "Direct absorption that is under 1 per μm, but can still matter in a thick piece, begins at the least direct gap of 1.36 eV.", "Some polarisation reaches 1 per μm at 2.20 eV, and at 2.57 eV all of them do, a spread of 0.37 eV. By axis, it is first reached at 2.20 eV along a, 2.25 eV along b and 2.57 eV along c.", "Up to 8 eV, the mean ε₂, smoothed by 0.1 eV, has peaks of 4.8 at 2.4 eV, 2.0 at 3.4 eV, 3.4 at 4.8 eV and 3.0 at 7.0 eV.", "Light of 589 nm lies above the direct gap, so the index there is the real part of a complex one, which we haven't tested and which can change fast with the wavelength. The mean index doesn't rise from 656 nm to 486, where it is 2.43 and 2.03, so it has no Abbe number.", "Sunlight (AM1.5G) offers 36.7 mA/cm² above the band gap of 1.27 eV, of which a film 500 nm thick on a mirror, with no reflection at its front, absorbs 12.9 by direct transitions. With only the radiative loss of a perfect absorber with that gap, a film's efficiency would be 11.3%. That is as uncertain as the absorption near the edge.", "The shift exceeds the gap that it corrects, so the strength of the absorption near the edge is uncertain. Where that absorption is strong, the index is uncertain too, even at long wavelengths. In a magnet one shift for all transitions is crude, and those within an ion's own shell, which colour many such crystals, are missing. If p, d or f levels of Os and I form a band edge, spin–orbit coupling mixes them, which can brighten a weak or forbidden transition, though not one that parity forbids, and can shrink the spread between polarisations.", "The remaining notes are on the crystal's structure and ground state.", "The crystal's relaxation began in space group I4/mmm with 9 atoms in the primitive cell, and didn't keep that symmetry.", "Against the structure on which the magnetic orders were first compared, the lowest one's relaxation strains the crystal by up to 4.6% and shifts atoms by up to 0.09 Å.", "By the formula's charges, its Os has four 5d electrons, and in an octahedron spin–orbit coupling usually leaves such an ion with no moment (J = 0). So the real crystal may well have no moments on Os, and no order of them. In our tests K₂OsBr₆ and Ba₂YIrO₆ kept their moments even with the coupling, though both are really non-magnetic (Warzanowski et al., doi:10.1103/PhysRevB.108.125120, 2023; and Hammerath et al., arXiv:1707.06027, 2017)."]}, "run_times": {"this_property": ["HSE06 single point with band energies (18 atoms, 16 k-points, bands at 5 k-points, spin-polarised): 47 s on 32 vCPUs (Intel Xeon).", "r²SCAN+rVV10 single point with independent-particle optics (18 atoms, 64 k-points, 210 bands, k·p interpolation between the k-points, spin-polarised): 93 s on 16 vCPUs (Intel Xeon).", "r²SCAN+rVV10 single point with independent-particle optics (18 atoms, 64 k-points, 1 k-point for the optics, 35 empty bands, spin-polarised): 88 s on 16 vCPUs (Intel Xeon).", "Together these used 73 vCPU-minutes."]}}